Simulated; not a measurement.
{"material": "SnAs", "space_group": "Fm-3m (225)", "method": "Plane-wave PAW DFT in our DFT code, on a perfect, fully ordered crystal, which may really be disordered, or stable only at another pressure or temperature. The main method, r²SCAN, relaxed it at 0 K within its space group, and searched its primitive cell for a lower electronic or magnetic state. Its Fermi surface is in r²SCAN, PBEsol, LAK (the meta-GGA of Lebeda, Aschebrock and Kümmel), HSE06 and r²SCAN with spin–orbit coupling, all from that structure and any moments, with no further search. Spin–orbit coupling is left out unless it's named. The interpolated bands were cut into sheets at a row of energies, for a thermal mean at 295 K, and Chambers's formula was summed over the electrons' semiclassical orbits on them, without magnetic breakdown. Except in any section on phonons, the scattering isn't calculated. Every state is assumed to have either the same mean free path λ or the same relaxation time, whose size then cancels from the weak-field Hall coefficient.", "definitions": "The Hall tensor R is that of E = (R B) × J, and is negative for electrons. Its mean is a third of its trace. The Hall density is 1/|eR|, from that mean, and counts the carriers only for a single round pocket. ρλ is the resistivity times an equal path, and its mean is that of the mean conductivity. The Hall mobility is the size of the mean R over the mean resistivity, so in an anisotropic metal it mixes directions. It's left out where the anisotropy is extreme, or puts it above the mobility for every choice of axes. The ballistic conductance is per area of the named plane. x lies along a, y in the plane of a and b, and z at right angles to both.", "tests": "Our tests, as shares of a Hall tensor's largest component (or of 0.5e-10 m³/C, if that is more), for assumed scattering: in the main method, finer meshes and sheets moved about 4,000 metals' tensors at 0 K by a median 0.3%, about one in 100 by over 10%, and the worst by 56%. Our own sum over the triangles stands in for the orbits where the usual sheets failed, where ρλ differs over tenfold between directions, or where the tensors at 0 and 295 K lie very far apart. In PBEsol, VASP with BoltzTraP2 repeated 131 cells of up to 8 atoms within a median 2.5% for equal paths and 5% for equal times, though a tenth were over about 20% off, and the worst 73%. The finer settings moved the mean transverse magnetoresistance at 100 T nm by a median 0.3% of itself and up to 20%, where it's over 0.001%. HSE06's k-mesh is twice as coarse as the others', and neither it nor the phonons' meshes were tested.", "lab_check": "Our Hall coefficients missed their lab check, which was fixed beforehand for equal paths. In 15 nonmagnetic compounds at room temperature, two of them silicides and none an aluminide, the main method's differed from the measured ones by a median 59%, with one sign wrong, and 5 of 14 elements' signs were wrong too. For equal times the compounds' differed by 57%, with no sign wrong. With the phonons' own scattering they differed by 39%, with no sign wrong, in the 14 that gave a value. Most of the measurements are of films or were read off figures, and three doubtful ones were left out. Other studies of three of our worst misses, which we looked for only afterwards, differ from those used by up to tenfold and lie nearer to ours, so these figures may overstate our errors up to twofold.", "series": ["Crystals in Fm-3m with 1 As and 1 X in the primitive cell: Hall coefficients", "Crystals in Fm-3m with 1 Sn and 1 X in the primitive cell: Hall coefficients"], "with_the_phonons'_scattering": {"method": "The linearised Boltzmann equation was solved at 295 K, at each functional's own 0 K lattice and without spin–orbit coupling, with harmonic phonons and their couplings from density-functional perturbation theory. It leaves out thermal expansion, anharmonicity, defects and all other scattering. The mean free path is ρλ over the resistivity, averaged over three axes.", "doubts": ["Some of these results are doubtful; see the notes after them."], "by_method": {"r²SCAN": {"Hall_coefficient_1e-10_m3_C": -2.16, "resistivity_uohm_cm": 9.48, "mean_free_path_nm": 10.2, "Hall_mobility_cm2_V_s": 23.0, "cell_lengths_A": [5.75, 5.75, 5.75]}, "PBEsol": {"Hall_coefficient_1e-10_m3_C": -1.87, "resistivity_uohm_cm": 7.46, "mean_free_path_nm": 12.5, "Hall_mobility_cm2_V_s": 25.0, "cell_lengths_A": [5.713, 5.713, 5.713]}, "RPBE": {"Hall_coefficient_1e-10_m3_C": -2.1, "resistivity_uohm_cm": 11.5, "mean_free_path_nm": 8.57, "Hall_mobility_cm2_V_s": 18.0, "cell_lengths_A": [5.854, 5.854, 5.854]}}, "the_resistivity's_lab_check": "This method missed its lab check. At room temperature the main method differed from the measured phonon-limited resistivities of 10 compounds by a factor of 1.6 on average (7 too low). Studies of one compound can differ by 70%. It differed from 16 less certain values, most of which include defects' resistance, by a factor of 1.9 on average (15 too low).", "notes_on_the_results": {"doubts": ["In r²SCAN, PBEsol and RPBE the program warned that its phonons hadn't converged with their meshes."]}}, "Hall_coefficient_at_295_K_for_assumed_scattering_1e-10_m3_C": {"r²SCAN": {"equal_mean_free_paths": -2.58, "equal_relaxation_times": -1.97}, "PBEsol": {"equal_mean_free_paths": -2.53, "equal_relaxation_times": -1.86}, "LAK": {"equal_mean_free_paths": -2.62, "equal_relaxation_times": -2.02}, "HSE06": {"equal_mean_free_paths": -2.58, "equal_relaxation_times": -1.95}, "r²SCAN with spin–orbit coupling": {"equal_mean_free_paths": -2.58, "equal_relaxation_times": -1.95}}, "its_mean_for_equal_paths": {"sign": "All 5 methods with a value have it negative, though they share that assumption.", "range_across_methods_1e-10_m3_C": 0.09, "as_percent_of_their_mean_size": 3.5}, "from_that_mean": {"r²SCAN": {"sign": "as of electrons", "Hall_density_1e22_per_cm3": 2.42, "Hall_density_per_atom": 0.574, "Hall_mobility_for_each_nm_of_path_cm2_V_s": 2.68}, "PBEsol": {"sign": "as of electrons", "Hall_density_1e22_per_cm3": 2.47, "Hall_density_per_atom": 0.587, "Hall_mobility_for_each_nm_of_path_cm2_V_s": 2.68}, "LAK": {"sign": "as of electrons", "Hall_density_1e22_per_cm3": 2.38, "Hall_density_per_atom": 0.567, "Hall_mobility_for_each_nm_of_path_cm2_V_s": 2.68}, "HSE06": {"sign": "as of electrons", "Hall_density_1e22_per_cm3": 2.42, "Hall_density_per_atom": 0.575, "Hall_mobility_for_each_nm_of_path_cm2_V_s": 2.68}, "r²SCAN with spin–orbit coupling": {"sign": "as of electrons", "Hall_density_1e22_per_cm3": 2.42, "Hall_density_per_atom": 0.574, "Hall_mobility_for_each_nm_of_path_cm2_V_s": 2.68}}, "by_band_in_r²SCAN_for_equal_paths": {"about": "The bands near the Fermi level, upwards in energy, but for those with next to no part. Two that a screw axis sticks together on a face of the zone count as one.", "bands": [{"percent_of_the_conductivity": 100.0, "part_of_the_mean_Hall_coefficient_1e-10_m3_C": -2.58}]}, "magnetoresistance": {"about": "The rise of the resistivity in a field, in % and to no finer than 0.001, for equal paths. It depends only on the field times the path. A mean is over fields and currents along x, y and z. These values have no lab check.", "transverse_mean": {"r²SCAN": {"100 T nm": 0.24, "1000 T nm": 9.0}, "PBEsol": {"100 T nm": 0.28, "1000 T nm": 10.0}, "LAK": {"100 T nm": 0.21, "1000 T nm": 8.4}, "HSE06": {"100 T nm": 0.24, "1000 T nm": 9.1}, "r²SCAN with spin–orbit coupling": {"100 T nm": 0.24, "1000 T nm": 9.0}}, "longitudinal_mean": {"r²SCAN": {"100 T nm": 0.059, "1000 T nm": 3.4}, "PBEsol": {"100 T nm": 0.072, "1000 T nm": 4.0}, "LAK": {"100 T nm": 0.051, "1000 T nm": 3.1}, "HSE06": {"100 T nm": 0.061, "1000 T nm": 3.5}, "r²SCAN with spin–orbit coupling": {"100 T nm": 0.059, "1000 T nm": 3.4}}}, "Fermi_surface": {"r²SCAN": {"rho_lambda_1e-16_ohm_m2": 9.63, "mean_speed_1e5_m_s": 15.2, "ballistic_conductance_1e15_S_m2": {"(001)": 0.689, "(110)": 0.792, "(111)": 0.838}}, "PBEsol": {"rho_lambda_1e-16_ohm_m2": 9.45, "mean_speed_1e5_m_s": 14.8, "ballistic_conductance_1e15_S_m2": {"(001)": 0.705, "(110)": 0.808, "(111)": 0.854}}, "LAK": {"rho_lambda_1e-16_ohm_m2": 9.75, "mean_speed_1e5_m_s": 15.2, "ballistic_conductance_1e15_S_m2": {"(001)": 0.678, "(110)": 0.781, "(111)": 0.828}}, "HSE06": {"rho_lambda_1e-16_ohm_m2": 9.61, "mean_speed_1e5_m_s": 16.4, "ballistic_conductance_1e15_S_m2": {"(001)": 0.692, "(110)": 0.794, "(111)": 0.839}}, "r²SCAN with spin–orbit coupling": {"rho_lambda_1e-16_ohm_m2": 9.64, "mean_speed_1e5_m_s": 15.1, "ballistic_conductance_1e15_S_m2": {"(001)": 0.689, "(110)": 0.791, "(111)": 0.838}}}, "at_0_K": {"Hall_coefficient_1e-10_m3_C": {"r²SCAN": {"equal_mean_free_paths": -2.58, "equal_relaxation_times": -1.97}}, "largest_change_of_a_component_with_finer_meshes_and_sheets_in_r²SCAN": {"equal_mean_free_paths": {"1e-10_m3_C": 0.002, "percent_of_the_largest_component": 0.1}, "equal_relaxation_times": {"1e-10_m3_C": 0.003, "percent_of_the_largest_component": 0.2}}}, "copper_calculated_likewise": {"Hall_coefficient_at_295_K_1e-10_m3_C": {"with_the_phonons'_scattering": {"r²SCAN": -0.399, "PBEsol": -0.389, "RPBE": -0.477}, "equal_mean_free_paths": {"r²SCAN": -0.357, "PBEsol": -0.358, "LAK": -0.35, "HSE06": -0.375}, "equal_relaxation_times": {"r²SCAN": -0.452, "PBEsol": -0.453, "LAK": -0.444, "HSE06": -0.472}}, "transverse_magnetoresistance_at_100_T_nm_percent": {"r²SCAN": 0.027, "PBEsol": 0.027, "LAK": 0.027, "HSE06": 0.028}}, "structure_in_r²SCAN": {"conventional_cell": {"lengths_A": [5.75, 5.75, 5.75], "angles_deg": [90.0, 90.0, 90.0]}, "primitive_vectors_A": [[0.0, 2.875, 2.875], [2.875, 0.0, 2.875], [2.875, 2.875, 0.0]], "fractional_sites": [["Sn", 0.0, 0.0, 0.0], ["As", 0.5, 0.5, 0.5]]}, "run_times": ["r²SCAN relaxation of the crystal, with a search for lower electronic states, in our DFT code (2 atoms): 25 s on 32 vCPUs (AMD EPYC).", "r²SCAN Fermi sheets at 295 K, with their orbits in a magnetic field, in our DFT code (2 atoms): 27 s on 16 vCPUs (AMD EPYC).", "r²SCAN Fermi sheets at 0 K, with their orbits in a magnetic field, in our DFT code, 2 runs (2 atoms): 11 to 21 s each on 16 vCPUs (Intel Xeon).", "PBEsol Fermi sheets at 295 K, with their orbits in a magnetic field, in our DFT code (2 atoms): 52 s on 16 vCPUs (Intel Xeon).", "LAK Fermi sheets at 295 K, with their orbits in a magnetic field, in our DFT code (2 atoms): 46 s on 16 vCPUs (Intel Xeon).", "HSE06 Fermi sheets at 295 K, with their orbits in a magnetic field, in our DFT code (2 atoms): 44 s on 16 vCPUs (Intel Xeon).", "r²SCAN with spin–orbit coupling Fermi sheets at 295 K, with their orbits in a magnetic field, in our DFT code (2 atoms): 39 s on 16 vCPUs (AMD EPYC).", "r²SCAN phonons and their Hall coefficient, in our DFT code (2 atoms): 318 s on 32 vCPUs (Intel Xeon).", "PBEsol relaxation of the crystal, with a search for lower electronic states, in our DFT code (2 atoms): 17 s on 32 vCPUs (AMD EPYC 9755).", "PBEsol phonons and their Hall coefficient, in our DFT code (2 atoms): 64 s on 32 vCPUs (AMD EPYC).", "RPBE relaxation of the crystal, with a search for lower electronic states, in our DFT code (2 atoms): 30 s on 32 vCPUs (AMD EPYC).", "RPBE phonons and their Hall coefficient, in our DFT code (2 atoms): 149 s on 32 vCPUs (Intel Xeon)."]}